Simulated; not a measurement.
{"formula": "Ba4CaInAl5", "space_group": "P-6m2", "property": "plasma frequency and Fermi velocity", "method": {"name": "r²SCAN", "program": "The DFT code and BoltzTraP2 26.3.1", "known_error": "In our tests on 28 metals, its plasma frequencies missed the measured ones by 13% in the median and were mostly too high, most of all in the magnets Fe and FeSn, at 1.7 and 2.6 times the measured."}, "notes": ["BoltzTraP2 interpolated the bands from 819 irreducible k-points. The sums over the Fermi surface are at 300 K, without spin–orbit coupling. The plasma frequency is Drude's, unscreened. All electrons are taken to have one mean free path λ, which isn't calculated. Correlations that make electrons heavier are left out."], "values": {"plasma_frequency_eV": 2.46, "rms_fermi_velocity_1e5_m_per_s": 3.57, "resistivity_times_mean_free_path_1e-16_ohm_m2": 31.4, "lowest_plasma_frequency_eV": 2.42, "highest_plasma_frequency_eV": 2.55, "resistivity_times_mean_free_path_along_best_axis_1e-16_ohm_m2": 30.9, "resistivity_times_mean_free_path_along_worst_axis_1e-16_ohm_m2": 31.6}, "structure": {"cell": {"a": 6.048, "c": 10.885}, "sites": [["Ba", "2g", 0, 0, 0.3264], ["Ba", "2h", "1/3", "2/3", 0.1958], ["Ca", "1e", "2/3", "1/3", 0], ["In", "1a", 0, 0, 0], ["Al", "2i", "2/3", "1/3", 0.3207], ["Al", "3k", 0.4868, 0.5132, 0.5]], "relaxed_in": "r²SCAN", "starting_structure": "a calculated one from the Open Quantum Materials Database"}, "ground_state": {"method": "r²SCAN", "program": "dft", "energy_above_hull_meV_per_atom": 7, "magnetic_order": "none"}, "notes_on_the_results": {"notes": ["The plasma frequency is 2.42 eV in the ab plane and 2.55 along c, with a root mean square of 2.46. On their own k-mesh, these sums have 0.57 states per eV and atom at the Fermi level.", "The resistivity times λ is 31.6 × 10⁻¹⁶ Ω m² in the ab plane and 30.9 along c, with a harmonic mean of 31.4."]}, "run_times": {"this_property": ["r²SCAN single point with band energies (11 atoms, 196 k-points, bands at 30 k-points): 21 s on 4 vCPUs (AMD EPYC).", "r²SCAN single point with band energies, 8 runs (11 atoms, 196 k-points): from 13 s (bands at 64 k-points) to 37 s (bands at 819 k-points) on 16 vCPUs (AMD EPYC), summing to 2.9 min.", "BoltzTraP2, band interpolation and Boltzmann transport, 5 runs (11 atoms): from 3 s (5 bands, 30 irreducible k-points) to 7 s (6 bands, 819 irreducible k-points) on 4 vCPUs (AMD EPYC), summing to 19 s.", "Together these used 49 vCPU-minutes."]}}